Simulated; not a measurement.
{"series": "Core levels after adsorption of the hydrides of C, N, O and F on AlN(0001), with three F for every four top Al atoms", "what_changes": "the element", "about": "These values are gathered from the members' own records, and the series may have further members that aren't given here. A pair of members is compared in the methods that have both. The methods disagree on it if two put it in opposite orders, each by more than any stated margin, and it's otherwise too close to tell if one is within that margin. Signs are counted likewise. A percentage is null where the mean size is within the margin. Agreement between methods doesn't show that they're right.", "quantities": [{"quantity": "shift of the named atom's line from the free molecule's, in eV", "methods_and_checks": ["Plane-wave PAW DFT in VASP 6.6.1, as the difference of total energies with and without a core hole, corrected on a surface for the hole's periodic images. Each functional takes the same structure, which r²SCAN+rVV10 in our DFT code relaxed, mostly from a learned potential's proposal. Each element's binding energies are tied to one measured line, so the functionals' agreement on their size shows little, and it's their changes between members that test them. The runs have a frozen core, and on our test molecules r²SCAN's 2p shifts of Al, Si, P and S were on average 6 to 7% larger than all-electron PySCF's, by up to 0.6 eV, and some metals' were off by as large a share or more. A small shift whose initial- and final-state parts nearly cancel can be off by a larger one. A member with unlike atoms of an element gives the sort that its note names. Unless the quantity names an element, that atom can be of another element from one member to the next, as the one that binds comes first. Outside metals each face has its own zero, its vacuum level, so a change of binding energy between faces includes that of their potentials, and spectra wouldn't show it as it stands. Members can differ in their site and coverage, and their own records have the known errors."], "members": [{"member": "NH3", "note": "1s of N in NH3, bonded to 3 H, and to Al of the surface; counted from free NH3's N bonded to 3 H; its own record has a doubt; its sort is unchecked against measurements", "r²SCAN": 0.94, "HSE06": 1.01, "PBEsol": 0.84}, {"member": "H2O", "note": "1s of O in H2O, bonded to 2 H, and to Al of the surface; counted from free H2O's O bonded to 2 H; its own record has a doubt; its sort is unchecked against measurements", "r²SCAN": 0.64, "HSE06": 0.66, "PBEsol": 0.49}, {"member": "HF", "note": "1s of F in HF, bonded to H, and to Al of the surface; counted from free HF's F bonded to H; its own record has a doubt; its sort is unchecked against measurements", "r²SCAN": -1.31, "HSE06": -1.37, "PBEsol": -1.41}], "agreement": {"margin": 0.1, "all methods": {"on_each_member's_sign": {"agree": 3, "disagree": 0}, "on_each_pair's_order": {"agree": 3, "disagree": 0}}, "HSE06 against r²SCAN": {"on_each_member's_sign": {"agree": 3, "disagree": 0}, "on_each_pair's_order": {"agree": 3, "disagree": 0}, "mean_difference": 0.01, "mean_absolute_difference_as_percent_of_the_mean_size": 5.2, "mean_absolute_difference_in_changes_between_members_as_percent_of_their_mean_size": 5.8}, "PBEsol against r²SCAN": {"on_each_member's_sign": {"agree": 3, "disagree": 0}, "on_each_pair's_order": {"agree": 3, "disagree": 0}, "mean_difference": -0.117, "mean_absolute_difference_as_percent_of_the_mean_size": 12.1, "mean_absolute_difference_in_changes_between_members_as_percent_of_their_mean_size": 2.2}}}, {"quantity": "shift from the substrate's own line, of a surface atom that the species has changed, in eV", "methods_and_checks": ["Plane-wave PAW DFT in VASP 6.6.1, as the difference of total energies with and without a core hole, corrected on a surface for the hole's periodic images. Each functional takes the same structure, which r²SCAN+rVV10 in our DFT code relaxed, mostly from a learned potential's proposal. Each element's binding energies are tied to one measured line, so the functionals' agreement on their size shows little, and it's their changes between members that test them. The runs have a frozen core, and on our test molecules r²SCAN's 2p shifts of Al, Si, P and S were on average 6 to 7% larger than all-electron PySCF's, by up to 0.6 eV, and some metals' were off by as large a share or more. A small shift whose initial- and final-state parts nearly cancel can be off by a larger one. A member with unlike atoms of an element gives the sort that its note names. Unless the quantity names an element, that atom can be of another element from one member to the next, as the one that binds comes first. Outside metals each face has its own zero, its vacuum level, so a change of binding energy between faces includes that of their potentials, and spectra wouldn't show it as it stands. Members can differ in their site and coverage, and their own records have the known errors."], "members": [{"member": "NH3", "note": "2p3/2 of surface Al bonded to 3 N, and to N of the species; its own record has a doubt; its sort is unchecked against measurements. Its polar slab has a field that, by a PBEsol test of one ending, lowers the top's lines against the substrate's own by roughly 0.55 eV, which can be most of a shift.", "r²SCAN": 0.03, "HSE06": 0.03, "PBEsol": 0.02}, {"member": "H2O", "note": "2p3/2 of surface Al bonded to 3 N, and to O of the species; its own record has a doubt; its sort is unchecked against measurements. Its polar slab has a field that, by a PBEsol test of one ending, lowers the top's lines against the substrate's own by roughly 0.55 eV, which can be most of a shift.", "r²SCAN": 0.29, "HSE06": 0.3, "PBEsol": 0.27}, {"member": "HF", "note": "2p3/2 of surface Al bonded to 3 N, and to F of the species; its own record has a doubt; its sort is unchecked against measurements. Its polar slab has a field that, by a PBEsol test of one ending, lowers the top's lines against the substrate's own by roughly 0.55 eV, which can be most of a shift.", "r²SCAN": 0.42, "HSE06": 0.43, "PBEsol": 0.39}], "agreement": {"margin": 0.1, "all methods": {"on_each_member's_sign": {"agree": 2, "disagree": 0, "too_close_to_tell": 1}, "on_each_pair's_order": {"agree": 3, "disagree": 0}}, "HSE06 against r²SCAN": {"on_each_member's_sign": {"agree": 2, "disagree": 0, "too_close_to_tell": 1}, "on_each_pair's_order": {"agree": 3, "disagree": 0}, "mean_difference": 0.00667, "mean_absolute_difference_as_percent_of_the_mean_size": 2.7, "mean_absolute_difference_in_changes_between_members_as_percent_of_their_mean_size": 2.6}, "PBEsol against r²SCAN": {"on_each_member's_sign": {"agree": 2, "disagree": 0, "too_close_to_tell": 1}, "on_each_pair's_order": {"agree": 3, "disagree": 0}, "mean_difference": -0.02, "mean_absolute_difference_as_percent_of_the_mean_size": 8.1, "mean_absolute_difference_in_changes_between_members_as_percent_of_their_mean_size": 5.1}}}]}